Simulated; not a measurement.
{"formula": "Fe2MnGe", "space_group": "Fm-3m", "property": "orbital make-up of the electronic states", "method": {"name": "r²SCAN, with Löwdin's projections of the states", "program": "our DFT code", "known_error": "In our tests on 61 crystals, our DFT code and VASP agreed within 0.05 eV on a centre and 1 point on a share nine times in ten, but another choice of orbitals often changes a share by 10 to 60% of itself, and typically moves a centre by 0.1 eV, or by 0.3 for an early metal's d and 0.7 for a metal's p."}, "notes": ["Our DFT code projects the states on free atoms' orbitals, made orthogonal by Löwdin's method, and our own script averages over energy, so counts and shares are approximate.", "A shell's centre is the mean energy of the middle 80% of its filled states, over all its element's atoms, and its marks are the means around their 10% and 90% points. Its count includes its share of the bonds, so a formally empty shell has one too.", "Energies are from the Fermi level, and states are counted down to −12 eV, or −17 for Ge 4s and Ge 4p. A shell may have gaps between its marks, so its centre is a mean and needn't be a level. Weight in a distant band can pull a mark far out, and the centre too.", "Densities of states are of both spins, and are converged to about 5%, except beside narrow peaks and in dips. Those at the Fermi level are averaged over about 0.1 eV, so beside a steep edge they take in its tail.", "The rest of the states lies in shells that aren't named, such as most elements' outer s, or in no orbital, as between the atoms. Most metals' empty p shells aren't projected on, so their neighbours' counts and shares take in part of that weight.", "The remaining notes are on the crystal's structure and ground state.", "r²SCAN puts the magnetic metals Cr, Fe and Co too low in energy beside many of their compounds, so one that has been made can seem unstable, most of all where that element is among its competing phases.", "r²SCAN can give a metal moments that are too large, or that the real one lacks, and can choose the wrong order."], "caution": "The crystal's structure or ground state is in some doubt; see the notes after the results.", "structure": {"cell": {"a": 5.791}, "sites": [["Fe", "8c", 0.25, 0.25, 0.25], ["Mn", "4a", 0, 0, 0], ["Ge", "4b", 0.5, 0.5, 0.5]], "relaxed_in": "r²SCAN", "starting_structure": "a calculated one from the Open Quantum Materials Database"}, "values": {"filled_shells": {"Fe 3d": {"electrons_per_atom": 6.9, "centre_eV": -2.57, "lower_mark_eV": -4.7, "upper_mark_eV": -0.7}, "Mn 3d": {"electrons_per_atom": 5.8, "centre_eV": -2.62, "lower_mark_eV": -4.8, "upper_mark_eV": -1.0}, "Ge 4s": {"electrons_per_atom": 1.4, "centre_eV": -10.18, "lower_mark_eV": -11.4, "upper_mark_eV": -5.3}, "Ge 4p": {"electrons_per_atom": 3.4, "centre_eV": -4.6, "lower_mark_eV": -6.7, "upper_mark_eV": -1.5}}, "states_at_the_fermi_level_per_eV_per_atom": 0.58, "mean_states_per_eV_per_atom_in_ranges_from_the_fermi_level": {"−1.5 to 0 eV": 0.96, "−0.3 to 0 eV": 0.61, "0 to 0.3 eV": 0.58, "0 to 1.5 eV": 0.71}, "shares_at_the_fermi_level_percent": {"Fe 3d": 74, "Mn 3d": 14, "Ge 4p": 4, "the rest": 7}, "states_at_the_fermi_level_per_eV_per_atom_of_its_element": {"Fe 3d": 0.86, "Mn 3d": 0.33, "Ge 4s": 0.009, "Ge 4p": 0.095}}, "ground_state": {"method": "r²SCAN", "program": "our DFT code", "energy_above_hull_meV_per_atom": 132, "magnetic_order": "antiferromagnetic"}, "notes_on_the_results": {"notes": ["Within 1.5 eV of the Fermi level the density of states, per eV and atom and averaged over about 0.1 eV, is highest (1.69) at −1.45 eV. It stays above half of that from −1.88 to −0.73 eV. Within 1.5 eV of the Fermi level it is lowest (0.46) at −0.40 eV.", "The remaining notes are on the crystal's structure and ground state.", "In its magnetic order, a distortion strains the crystal by up to 0.2% and shifts atoms by up to 0.04 Å, which is averaged out in the structure that is given."]}, "run_times": {"this_property": ["Our DFT code, r²SCAN single point with density of states (8 atoms, 486 k-points, 3,072-point k-mesh for the density of states, spin-polarised): 42 s on 16 vCPUs (AMD EPYC)."]}}